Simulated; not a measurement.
{"formula": "Nb", "space_group": "Im-3m", "property": "Bader charges", "method": {"name": "r²SCAN, with Bader's analysis of the density", "program": "our DFT code", "known_error": "In our tests on over 100 crystals, our DFT code's and VASP's mean charges of an element differed by 0.01 e in the median, and by about 0.3 e at most, in perchlorates, where our DFT code's match a calculation with all the electrons."}, "notes": ["A Bader charge is not an oxidation state: in a salt it's usually smaller, and in an alloy it also counts how the atoms share the space.", "Our own script averages the atoms' charges, and gives any maximum of the density on a bond between two like atoms of a non-metal or metalloid to those atoms.", "Electrons between the atoms, as in an electride, count as an atom's unless the density has a maximum there."], "values": {"mean_charges_e": {"Nb": 0.0}, "mean_basin_volumes_Å3": {"Nb": 18.0}}, "structure": {"cell": {"a": 3.302}, "sites": [["Nb", "2a", 0, 0, 0]], "relaxed_in": "r²SCAN", "starting_structure": "a measured one from the Crystallography Open Database"}, "ground_state": {"method": "r²SCAN", "program": "our DFT code", "energy_above_hull_meV_per_atom": 0, "magnetic_order": "none"}, "run_times": {"this_property": ["Our DFT code, r²SCAN single point with Bader charges (1 atom, 23×23×23 k-mesh): 4 s on 4 vCPUs (AMD EPYC)."]}}